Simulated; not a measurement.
{"formula": "CaAgAuZn2", "space_group": "Imm2", "property": "plasma frequency and Fermi velocity", "method": {"name": "r²SCAN", "program": "The DFT code and BoltzTraP2 26.3.1", "known_error": "In our tests on 28 metals, its plasma frequencies missed the measured ones by 13% in the median and were mostly too high, most of all in the magnets Fe and FeSn, at 1.7 and 2.6 times the measured."}, "notes": ["BoltzTraP2 interpolated the bands from 2325 irreducible k-points. The sums over the Fermi surface are at 300 K, without spin–orbit coupling. The plasma frequency is Drude's, unscreened. All electrons are taken to have one mean free path λ, which isn't calculated. Correlations that make electrons heavier are left out."], "structure": {"cell": {"a": 4.129, "b": 4.04, "c": 11.937}, "sites": [["Ca", "2a", 0, 0, 0], ["Ag", "2b", 0, 0.5, 0.2532], ["Au", "2a", 0, 0, 0.5964], ["Zn", "2a", 0, 0, 0.3856], ["Zn", "2b", 0, 0.5, 0.7481]], "relaxed_in": "r²SCAN", "starting_structure": "a calculated one from the Alexandria database"}, "values": {"plasma_frequency_eV": 6.03, "rms_fermi_velocity_1e5_m_per_s": 8.94, "resistivity_times_mean_free_path_1e-16_ohm_m2": 12.8, "lowest_plasma_frequency_eV": 5.99, "highest_plasma_frequency_eV": 6.06, "resistivity_times_mean_free_path_along_best_axis_1e-16_ohm_m2": 12.3, "resistivity_times_mean_free_path_along_worst_axis_1e-16_ohm_m2": 13.3}, "ground_state": {"method": "r²SCAN", "program": "dft", "energy_above_hull_meV_per_atom": 66, "magnetic_order": "none"}, "notes_on_the_results": {"notes": ["The plasma frequency is 6.06 eV along a, 6.05 along b and 5.99 along c, with a root mean square of 6.03. On their own k-mesh, these sums have 0.35 states per eV and atom at the Fermi level.", "The resistivity times λ is 12.3 × 10⁻¹⁶ Ω m² along a, 12.8 along b and 13.3 along c, with a harmonic mean of 12.8."]}, "run_times": {"this_property": ["r²SCAN single point with band energies, 5 runs (5 atoms, 480 k-points): from 27 s (bands at 143 k-points) to 50 s (bands at 320 k-points) on 4 vCPUs (AMD EPYC), summing to 3.6 min.", "r²SCAN single point with band energies, 3 runs (5 atoms, 480 k-points): from 12 s (bands at 941 k-points) to 15 s (bands at 1,162 k-points) on 16 vCPUs (AMD EPYC), summing to 41 s.", "BoltzTraP2, band interpolation and Boltzmann transport, 4 runs (5 atoms, 5 bands): from 9 s (143 irreducible k-points) to 32 s (2,325 irreducible k-points) on 4 vCPUs (AMD EPYC), summing to 66 s.", "Together these used 30 vCPU-minutes."]}}